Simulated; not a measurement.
{"formula": "TcP3", "space_group": "Pnma", "property": "Bader charges", "method": {"name": "r²SCAN, with Bader's analysis of the density", "program": "our DFT code", "known_error": "In our tests on over 100 crystals, our DFT code's and VASP's mean charges of an element differed by 0.01 e in the median, and by about 0.3 e at most, in perchlorates, where our DFT code's match a calculation with all the electrons."}, "notes": ["Sites are numbered by element in the order of the structure's list, and are given only where an element's atoms differ by 0.05 e or more.", "A Bader charge is not an oxidation state: in a salt it's usually smaller, and in an alloy it also counts how the atoms share the space.", "Our own script averages the atoms' charges, and gives any maximum of the density on a bond between two like atoms of a non-metal or metalloid to those atoms."], "caution": "The crystal's structure or ground state is in some doubt; see the notes after the results.", "structure": {"cell": {"a": 15.386, "b": 3.118, "c": 5.14}, "sites": [["Tc", "4c", 0.1504, 0.25, 0.1501], ["P", "4c", 0.0127, 0.25, 0.3531], ["P", "4c", 0.2934, 0.25, 0.9788], ["P", "4c", 0.3817, 0.25, 0.322]], "relaxed_in": "r²SCAN", "starting_structure": "a calculated one from the Materials Project"}, "values": {"mean_charges_e": {"Tc": 0.45, "P": -0.15}, "charges_of_unlike_sites_e": {"P1": -0.07, "P2": -0.22, "P3": -0.16}, "mean_basin_volumes_Å3": {"Tc": 14.6, "P": 15.7}}, "ground_state": {"method": "r²SCAN", "program": "our DFT code", "energy_above_hull_meV_per_atom": 0, "magnetic_order": "none"}, "notes_on_the_results": {"notes": ["The remaining notes are on the crystal's structure and ground state.", "Learned potentials relaxed some other structures of this formula and put them higher, and DFT didn't calculate them, so one may still be lower.", "At its size, the gap in r²SCAN is typically 20 to 40% too narrow, by our tests, and can be under half the real one."]}, "run_times": {"this_property": ["Our DFT code, r²SCAN single point with Bader charges (16 atoms, 144 k-points): 44 s on 4 vCPUs (AMD EPYC)."]}}